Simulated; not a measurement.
{"formula": "WS2", "space_group": "P-6m2", "property": "point defect", "of": {"defect": "Nb on W's site", "site": ["W", "1a", 0, 0, 0]}, "method": {"name": "r²SCAN+rVV10 supercell at one k-point, searched from several starting structures in PBEsol, corrected for its size, and set against HSE06's band edges", "program": "VASP 6.6.1, with our DFT code for the band edges and the permittivity, and pydefect 0.10.1 for the correction", "known_error": "Twenty-four acceptors' levels were 0.26 eV from measured ones on average, and mostly too deep; formation energies were 0.5 eV off for Schottky and Frenkel pairs, nearly all in halides, and a like calculation of neutral oxygen vacancies was 0.8 eV off."}, "notes": ["Each charge's spin was chosen at a k-point that splits degenerate levels, and in PBEsol unless another came close there, so a higher one may be the true one. Only the nearest neighbours are listed, so longer bonds may be left out.", "The remaining notes are on the crystal's structure and ground state.", "The gap in r²SCAN+rVV10 is typically 20 to 30% too narrow, by our tests."], "caution": "Some of these results are doubtful; see the notes after them.", "structure": {"cell": {"a": 3.169, "c": 19.319}, "sites": [["W", "1a", 0, 0, 0], ["W", "2h", "1/3", "2/3", 0.3233], ["S", "2g", 0, 0, 0.2424], ["S", "2g", 0, 0, 0.4042], ["S", "2h", "1/3", "2/3", 0.0809]], "relaxed_in": "r²SCAN+rVV10", "starting_structure": "a calculated one from the Alexandria database"}, "values": {"host_band_gap_eV": 1.68, "stable_charges": [0, -1], "further_charges_may_be_stable": true, "transition_levels": [{"charges": "0/-1", "above_valence_band_eV": 0.12, "below_conduction_band_eV": 1.56, "kind": "shallow acceptor"}], "formation_energy_with_fermi_level_at_valence_band_top_eV": {"0": 0.31, "-1": 0.43}, "formation_energy_with_fermi_level_in_mid_gap_eV": -0.41, "growth_for_these_energies": {"favours_the_defect": "most", "chemical_potentials_from_elements_at_0_K_eV": {"Nb": -2.98, "W": -2.03}, "in_equilibrium_with": ["solid NbS₂ from the Materials Project"]}}, "ground_state": {"method": "r²SCAN+rVV10", "program": "our DFT code", "energy_above_hull_meV_per_atom": 8, "magnetic_order": "none"}, "notes_on_the_results": {"notes": ["Charges from +1 to −1 were calculated, in a supercell of 81 atoms whose images lie 9.5 Å apart. There, at one mean-value k-point, away from Γ, VASP relaxed ten defect structures with PBEsol, and then, with r²SCAN+rVV10, the best at each charge that the defect held. A relaxation stops, often at its first step in the second functional, once it is predicted to gain under 4 meV more in the first or 8 meV in the second, and that gain is counted. One that runs out of steps may have up to 50 meV left. The size correction (after Kumagai and Oba) uses a static permittivity of 4.8 to 12.9 by axis. Of two sites it is on the one that is lowest at a charge of +1, by 0.05 eV in PBEsol. Its other charges were started only there, and on another site its levels may differ.", "Aligned by the mean electrostatic potential, HSE06's valence-band top lies 0.23 eV below r²SCAN+rVV10's, and its conduction-band bottom 0.21 eV above r²SCAN+rVV10's, whose gap is 1.24 eV with the supercell's settings. These values leave out spin–orbit coupling, which narrows the ground state's gap by 0.07 eV. Unless it is said below, a deep level stays put while those edges move, so its depth changes by that edge's shift.", "The level (0/−1) is shallow: no deeper state of its hole was found by a search that began in PBEsol, and a hydrogen-like model with a calculated band mass of 0.74 free-electron masses binds it by roughly 0.12 eV.", "At a charge of −1, it has 6 S at 2.45 Å, where W had 6 S at 2.41 Å.", "Where Nb has a partly filled d or f shell, its levels are less sure, since r²SCAN misplaces such a shell. At a charge of +1 the defect misses being stable only because an empty level with a wide orbital is taken to move with the valence-band top. If that level is really the defect's own, the defect may turn positive in the gap after all.", "With the Fermi level at the valence-band top, the formation energy is 0.42 eV at a charge of +1. By these runs that charge is never stable, and in a larger cell the defect may not keep it.", "With the Fermi level less than 1.25 eV below the conduction-band bottom its energy is below zero, so it would form until it had pushed the Fermi level back.", "The remaining notes are on the crystal's structure and ground state.", "The crystal lies 8 meV per atom above another structure of this formula, a measured one (COD 9012191) in space group P6_3/mmc."]}, "run_times": {"this_property": ["Our DFT code, r²SCAN single point, 2 runs (9 atoms): 6 s (98 k-points) and 12 s (288 k-points) on 4 vCPUs (AMD EPYC).", "Our DFT code, r²SCAN single point with band energies, 3 runs (9 atoms, 98 k-points): from 6 s (bands at 8 k-points) to 14 s (bands at 67 k-points) on 4 vCPUs (AMD EPYC), summing to 29 s.", "Our DFT code, HSE06 single point with band energies (9 atoms, 162 k-points, bands at 2 k-points): 59 s on 16 vCPUs (Intel Xeon).", "Our DFT code, r²SCAN single point with band energies (9 atoms, 162 k-points, bands at 4 k-points): 9 s on 4 vCPUs (Intel Xeon).", "Our DFT code, r²SCAN DFPT Γ-point phonons, permittivity and Born charges with their ground state (9 atoms, 162 k-points, further k-points of its own for the field's response): 32 s on 16 vCPUs (Intel Xeon).", "pydefect, finite-size charge corrections, 10 runs: 2 to 3 s each on 4 vCPUs (Intel Xeon), summing to 24 s.", "Its runs, timed or not, include those on the perfect crystal, and any on an element, but not those behind its hull of competing phases."]}}